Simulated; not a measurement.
{"formula": "C19H15OP", "space_group": "P-1", "property": "electric field gradients and quadrupole couplings", "method": {"name": "r²SCAN+rVV10", "program": "dft", "known_error": "In our tests on 74 crystals, 83 quadrupole couplings of various elements lay typically 10% from the measured ones, and within 25% four times in five, though small ones can be far off."}, "notes": ["The gradients are for atoms at rest. Vzz is the tensor's principal value of largest size. A coupling is the size of eQVzz/h, for the isotope's tabulated quadrupole moment Q (Stone, IAEA, INDC(NDS)-0833, 2021). A site's number counts its element's sites in the structure's order.", "Our tests had no ²H. Where water or a CH₃, NH₃ or NH₄ group turns, a measured coupling is an average, and can be far smaller.", "The remaining notes are on the crystal's structure and ground state.", "In a crystal of molecules, the gap in r²SCAN+rVV10 was typically 35 to 45% narrower than by G₀W₀ in our tests."], "values": {"sites": {"C1": {"Vzz_1e21_V_per_m2": 3.14, "asymmetry": 0.02}, "C2": {"Vzz_1e21_V_per_m2": 3.09, "asymmetry": 0.11}, "C3": {"Vzz_1e21_V_per_m2": 3.58, "asymmetry": 0.16}, "C4": {"Vzz_1e21_V_per_m2": 4.95, "asymmetry": 0.19}, "C5": {"Vzz_1e21_V_per_m2": 3.19, "asymmetry": 0.08}, "C6": {"Vzz_1e21_V_per_m2": 2.33, "asymmetry": 0.27}, "C7": {"Vzz_1e21_V_per_m2": 3.03, "asymmetry": 0.12}, "C8": {"Vzz_1e21_V_per_m2": 3.53, "asymmetry": 0.11}, "C9": {"Vzz_1e21_V_per_m2": 3.03, "asymmetry": 0.1}, "C10": {"Vzz_1e21_V_per_m2": 2.94, "asymmetry": 0.08}, "C11": {"Vzz_1e21_V_per_m2": 2.9, "asymmetry": 0.29}, "C12": {"Vzz_1e21_V_per_m2": 2.93, "asymmetry": 0.13}, "C13": {"Vzz_1e21_V_per_m2": 2.64, "asymmetry": 0.32}, "C14": {"Vzz_1e21_V_per_m2": 2.93, "asymmetry": 0.17}, "C15": {"Vzz_1e21_V_per_m2": 3.06, "asymmetry": 0.06}, "C16": {"Vzz_1e21_V_per_m2": 3.18, "asymmetry": 0.08}, "C17": {"Vzz_1e21_V_per_m2": 3.09, "asymmetry": 0.14}, "C18": {"Vzz_1e21_V_per_m2": 3.15, "asymmetry": 0.03}, "C19": {"Vzz_1e21_V_per_m2": 2.38, "asymmetry": 0.58}, "H1": {"Vzz_1e21_V_per_m2": 2.85, "asymmetry": 0.05, "isotope": "2H", "quadrupole_coupling_size_MHz": 0.197, "highest_NQR_line_MHz": 0.15}, "H2": {"Vzz_1e21_V_per_m2": 2.41, "asymmetry": 0.05, "isotope": "2H", "quadrupole_coupling_size_MHz": 0.167, "highest_NQR_line_MHz": 0.127}, "H3": {"Vzz_1e21_V_per_m2": 2.88, "asymmetry": 0.06, "isotope": "2H", "quadrupole_coupling_size_MHz": 0.199, "highest_NQR_line_MHz": 0.152}, "H4": {"Vzz_1e21_V_per_m2": 2.87, "asymmetry": 0.05, "isotope": "2H", "quadrupole_coupling_size_MHz": 0.198, "highest_NQR_line_MHz": 0.151}, "H5": {"Vzz_1e21_V_per_m2": 2.87, "asymmetry": 0.05, "isotope": "2H", "quadrupole_coupling_size_MHz": 0.198, "highest_NQR_line_MHz": 0.151}, "H6": {"Vzz_1e21_V_per_m2": 2.79, "asymmetry": 0.06, "isotope": "2H", "quadrupole_coupling_size_MHz": 0.193, "highest_NQR_line_MHz": 0.148}, "H7": {"Vzz_1e21_V_per_m2": 2.85, "asymmetry": 0.05, "isotope": "2H", "quadrupole_coupling_size_MHz": 0.197, "highest_NQR_line_MHz": 0.15}, "H8": {"Vzz_1e21_V_per_m2": 2.86, "asymmetry": 0.06, "isotope": "2H", "quadrupole_coupling_size_MHz": 0.198, "highest_NQR_line_MHz": 0.151}, "H9": {"Vzz_1e21_V_per_m2": 2.87, "asymmetry": 0.05, "isotope": "2H", "quadrupole_coupling_size_MHz": 0.198, "highest_NQR_line_MHz": 0.151}, "H10": {"Vzz_1e21_V_per_m2": 2.75, "asymmetry": 0.07, "isotope": "2H", "quadrupole_coupling_size_MHz": 0.19, "highest_NQR_line_MHz": 0.146}, "H11": {"Vzz_1e21_V_per_m2": 2.82, "asymmetry": 0.06, "isotope": "2H", "quadrupole_coupling_size_MHz": 0.195, "highest_NQR_line_MHz": 0.15}, "H12": {"Vzz_1e21_V_per_m2": 2.86, "asymmetry": 0.05, "isotope": "2H", "quadrupole_coupling_size_MHz": 0.198, "highest_NQR_line_MHz": 0.151}, "H13": {"Vzz_1e21_V_per_m2": 2.81, "asymmetry": 0.05, "isotope": "2H", "quadrupole_coupling_size_MHz": 0.194, "highest_NQR_line_MHz": 0.148}, "H14": {"Vzz_1e21_V_per_m2": 2.84, "asymmetry": 0.07, "isotope": "2H", "quadrupole_coupling_size_MHz": 0.196, "highest_NQR_line_MHz": 0.151}, "H15": {"Vzz_1e21_V_per_m2": 2.91, "asymmetry": 0.05, "isotope": "2H", "quadrupole_coupling_size_MHz": 0.201, "highest_NQR_line_MHz": 0.153}, "P": {"Vzz_1e21_V_per_m2": -12.4, "asymmetry": 0.05}, "O": {"Vzz_1e21_V_per_m2": -17.5, "asymmetry": 0.35, "Vzz_axis": "at 90° to its shortest bond (to C)", "isotope": "17O", "quadrupole_coupling_size_MHz": 10.8, "highest_NQR_line_MHz": 3.18}}}, "structure": {"cell": {"a": 8.304, "b": 10.131, "c": 10.062, "alpha": 106.15, "beta": 102.81, "gamma": 110.89}, "sites": [["C", "2i", 0.0275, 0.0606, 0.3667], ["C", "2i", -0.0055, 0.6981, -0.006], ["C", "2i", 0.0412, 0.1977, 0.4573], ["C", "2i", 0.0843, 0.6314, 0.4433], ["C", "2i", 0.0567, 0.8299, 0.965], ["C", "2i", 0.1153, 0.7779, 0.5492], ["C", "2i", 0.0926, 0.6967, 0.1251], ["C", "2i", 0.145, 0.0531, 0.7335], ["C", "2i", 0.2157, 0.9604, 0.0664], ["C", "2i", 0.2506, 0.8268, 0.2267], ["C", "2i", 0.2921, 0.8936, 0.6501], ["C", "2i", 0.3023, 0.0306, 0.7415], ["C", "2i", 0.3148, 0.9607, 0.1985], ["C", "2i", 0.3627, 0.5878, 0.8779], ["C", "2i", 0.384, 0.7052, 0.8272], ["C", "2i", 0.4549, 0.3835, 0.3207], ["C", "2i", 0.4294, 0.483, 0.8271], ["C", "2i", 0.4781, 0.5021, 0.2714], ["C", "2i", 0.474, 0.7195, 0.7262], ["H", "2i", -0.0187, 0.8317, 0.8631], ["H", "2i", 0.0615, 0.4441, 0.6302], ["H", "2i", 0.1307, 0.4021, 0.0848], ["H", "2i", 0.0447, 0.5946, 0.1491], ["H", "2i", 0.1489, 0.0416, 0.3754], ["H", "2i", 0.1741, 0.2884, 0.5369], ["H", "2i", 0.1566, 0.1601, 0.8066], ["H", "2i", 0.2613, 0.0628, 0.0427], ["H", "2i", 0.2923, 0.5778, 0.9561], ["H", "2i", 0.324, 0.8257, 0.33], ["H", "2i", 0.3288, 0.7848, 0.8655], ["H", "2i", 0.3843, 0.3734, 0.3986], ["H", "2i", 0.4256, 0.5831, 0.312], ["H", "2i", 0.4347, 0.121, 0.8214], ["H", "2i", 0.4098, 0.3902, 0.8649], ["P", "2i", 0.498, 0.8657, 0.6488], ["O", "2i", 0.2039, 0.5908, 0.4306]], "relaxed_in": "r²SCAN+rVV10", "starting_structure": "a measured one from the Crystallography Open Database"}, "ground_state": {"method": "r²SCAN+rVV10", "program": "dft", "energy_above_hull_meV_per_atom": 209, "magnetic_order": "none"}, "notes_on_the_results": {"notes": ["By Löwdin's projections, O's p orbital along the axis of Vzz holds 1.84 electrons, and the two across it 1.44 each on average. These counts move charge from anions to cations, so they compare only between sites with like neighbours, and to about 0.03 electron. In our tests such counts followed large changes of a gradient, but not always those of about 10%.", "The remaining notes are on the crystal's structure and ground state.", "Its volume ends 8% smaller than in the measured structure from which it began. The calculation leaves out thermal and zero-point expansion."]}, "run_times": {"this_property": ["r²SCAN+rVV10 single point with electric field gradients (72 atoms, 72 k-points): 75 s on 16 vCPUs (Intel Xeon).", "r²SCAN+rVV10 single point (72 atoms, 72 k-points): 35 s on 16 vCPUs (AMD EPYC).", "Together these used 29 vCPU-minutes."]}}